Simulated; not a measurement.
{"formula": "C15H10F3NO2", "space_group": "P2_1", "property": "relaxed structure and formation energy", "method": {"name": "r²SCAN+rVV10", "program": "dft", "known_error": "On molecular and organic crystals with hydrogen in our tests, none with a Hubbard U, it put 14 formation energies 0.1 eV per atom below their measured enthalpies, and made volumes 5% too small, on average. Its competing phases and elements may have used any of our builds. Put on one zero, their energies agreed within 0.13 meV per atom in nine of ten, but about one magnetic run in fifty ended in another state."}, "notes": ["The hull is built from a list of measured and predicted phases of these elements, in the same method. Most of those were relaxed by a learned potential and then loosely by DFT, which in a few left the potential's cell as it was.", "The formation energy leaves out zero-point energy, which matters with so much hydrogen.", "The cohesive energy is relative to free atoms, and not to free molecules.", "An organic compound can lie far above the hull and still keep, since its bonds change only over high barriers.", "The groups are judged by their atoms' distances, and leave out bonds to metals.", "A label such as C1 counts that element's sites, in the structure's order.", "The formation energy is relative to graphite, H₂ molecules, O₂ molecules, N₂ molecules and F₂ molecules.", "Our list of phases has no other structure of this formula, so none was compared.", "In a crystal of molecules, the gap in r²SCAN+rVV10 was typically 35 to 45% narrower than by G₀W₀ in our tests."], "values": {"formation_energy_eV_per_atom": -0.303, "energy_above_hull_meV_per_atom": 326, "cohesive_energy_eV_per_atom": 5.21, "band_gap_eV": 3.0, "gap_is_direct": false, "least_direct_gap_eV": 3.02, "density_g_per_cm3": 1.66, "volume_Å3_per_atom": 9.49, "magnetic_order": "none", "covalent_groups_of_non_metals_per_formula_unit": {"C15H10F3NO2": 1}, "dimensions_of_bonding": 0, "is_polar": true, "nearest_neighbours_Å": {"C–H": 1.08, "C–O": 1.23, "C–F": 1.35, "C–C": 1.38, "O–N": 1.38, "C–N": 1.39}, "neighbours": {"C1, C5, C6, C7, C9, C12 and C13": "1 H at 1.08 Å and 2 C at 1.38 to 1.40 Å (C–C–C 120 to 122°)", "C2, C3, C4 and C10": "3 C at 1.39 to 1.51 Å", "C8": "1 N at 1.39 Å and 2 C at 1.42 Å", "C11": "1 O at 1.23 Å, 1 N at 1.39 Å and 1 C at 1.46 Å", "C14": "3 F at 1.35 Å and 1 C at 1.51 Å", "C15": "3 H at 1.09 Å and 1 O at 1.45 Å", "H1, H2, H3, H4, H5, H6, H7, H8, H9 and H10": "1 C at 1.08 to 1.09 Å", "O1": "1 C at 1.23 Å", "O2": "1 N at 1.38 Å and 1 C at 1.45 Å (N–O–C 110°)", "N": "1 O at 1.38 Å and 2 C at 1.39 Å", "F1, F2 and F3": "1 C at 1.35 Å"}, "lowest_mixture_of_other_formulas": [{"formula": "C", "share_of_atoms": 0.484}, {"formula": "NH4HF2", "space_group": "Pmna", "share_of_atoms": 0.258, "formation_energy_eV_per_atom": -1.183, "structure_is_from": "the Materials Project"}, {"formula": "(H3O)F", "space_group": "Pnma", "share_of_atoms": 0.161, "formation_energy_eV_per_atom": -1.363, "structure_is_from": "the Materials Project"}, {"formula": "H2O", "space_group": "R-3", "share_of_atoms": 0.097, "formation_energy_eV_per_atom": -1.067, "structure_is_from": "the Materials Project"}], "energy_above_that_mixture_meV_per_atom": 326}, "structure": {"cell": {"a": 8.556, "b": 5.58, "c": 12.506, "beta": 99.79}, "sites": [["C", "2a", 0.017, 0, 0.0975], ["C", "2a", 0.0315, 0.5358, 0.2819], ["C", "2a", 0.0289, 0.6865, 0.8398], ["C", "2a", 0.0839, 0.3426, 0.2184], ["C", "2a", 0.071, 0.4021, 0.5946], ["C", "2a", 0.0874, 0.8897, 0.3939], ["C", "2a", 0.1381, 0.7039, 0.3358], ["C", "2a", 0.1322, 0.0607, 0.7131], ["C", "2a", 0.1753, 0.9664, 0.0923], ["C", "2a", 0.1821, 0.2378, 0.6449], ["C", "2a", 0.1977, 0.7187, 0.8396], ["C", "2a", 0.2443, 0.3022, 0.2129], ["C", "2a", 0.2892, 0.1185, 0.1504], ["C", "2a", 0.3453, 0.2531, 0.6139], ["C", "2a", 0.4515, 0.0722, 0.8901], ["H", "2a", 0.0742, 0.3848, 0.9463], ["H", "2a", 0.109, 0.5402, 0.5439], ["H", "2a", 0.1708, 1.0226, 0.4317], ["H", "2a", 0.211, 0.821, 0.0443], ["H", "2a", 0.2626, 0.6912, 0.3303], ["H", "2a", 0.3363, 0.4119, 0.2589], ["H", "2a", 0.3805, 0.2315, 0.8977], ["H", "2a", 0.4141, 0.0939, 0.1473], ["H", "2a", 0.4499, 0.947, 0.9566], ["H", "2a", 0.4267, 0.6216, 0.1135], ["O", "2a", 0.3027, 0.5985, 0.8935], ["O", "2a", 0.3962, 0.9552, 0.7874], ["N", "2a", 0.2366, 0.9072, 0.777], ["F", "2a", 0.3409, 0.3913, 0.5246], ["F", "2a", 0.3997, 0.0384, 0.5874], ["F", "2a", 0.4573, 0.3529, 0.6898]], "relaxed_in": "r²SCAN+rVV10", "before_relaxation": {"source": "a measured one from the Crystallography Open Database", "space_group": "P2_1", "cell": {"a": 8.646, "b": 5.683, "c": 12.782, "beta": 99.6}, "sites": [["C", "2a", 0.0121, 0, 0.1], ["C", "2a", 0.0243, 0.5268, 0.2808], ["C", "2a", 0.0344, 0.684, 0.839], ["C", "2a", 0.0764, 0.336, 0.2181], ["C", "2a", 0.0778, 0.3815, 0.5956], ["C", "2a", 0.0785, 0.87, 0.3928], ["C", "2a", 0.1288, 0.6908, 0.3351], ["C", "2a", 0.1373, 0.0514, 0.7144], ["C", "2a", 0.1685, 0.9663, 0.0961], ["C", "2a", 0.1871, 0.2214, 0.6461], ["C", "2a", 0.2026, 0.7174, 0.8403], ["C", "2a", 0.2355, 0.2961, 0.2133], ["C", "2a", 0.2803, 0.1155, 0.1527], ["C", "2a", 0.3482, 0.2328, 0.6146], ["C", "2a", 0.4503, 0.074, 0.8894], ["H", "2a", 0.0644, 0.3989, 0.9386], ["H", "2a", 0.111, 0.501, 0.5523], ["H", "2a", 0.1505, 0.9859, 0.4247], ["H", "2a", 0.2003, 0.8417, 0.0549], ["H", "2a", 0.2374, 0.6775, 0.332], ["H", "2a", 0.3132, 0.3948, 0.2523], ["H", "2a", 0.3854, 0.2145, 0.8921], ["H", "2a", 0.3883, 0.0926, 0.1496], ["H", "2a", 0.4391, 0.9699, 0.9488], ["H", "2a", 0.4396, 0.6206, 0.1056], ["O", "2a", 0.305, 0.6019, 0.8944], ["O", "2a", 0.4001, 0.9512, 0.7901], ["N", "2a", 0.2409, 0.9005, 0.7789], ["F", "2a", 0.3439, 0.3597, 0.5256], ["F", "2a", 0.4017, 0.0209, 0.5918], ["F", "2a", 0.4594, 0.3339, 0.6866]]}}, "measured": ["Measured at 150 K: a = 8.646 Å, b = 5.683 Å, c = 12.782 Å and β = 99.60° (Liang et al., The Journal of organic chemistry, 2017; COD 4032377). The relaxed volume is 5.0% smaller. In the measured cell, the relaxed fractional coordinates put every atom but H within 0.13 Å of its measured place, and every H within 0.25 Å. A measured place of H is often rough, above all where it was found with X-rays, which hardly see H and put it too near the atom that it is bonded to."], "notes_on_the_results": {"notes": ["DFT reaches this structure both by itself and after a learned potential has taken the relaxation's first steps. No distortion of lower symmetry was looked for, except any that an order of spins or orbitals brings, so the crystal may be unstable against one.", "The strongest bonds, judged by their lengths, form separate C₁₅H₁₀O₂NF₃ groups, and the shortest contact between those is H–O at 2.15 Å. Between atoms other than H it is F–F at 2.94 Å.", "No moments survive from a start with parallel spins.", "The band gap is indirect, from Γ to a point near k = (0.5, 0.2, 0). The least direct gap lies at the zone-boundary point k = (0.5, 0, 0). Here k is in the reciprocal axes of the conventional cell."]}, "run_times": {"relaxation_and_ground_state": ["The learned potential PET-MAD, first guess at the structure, which DFT may not use (62 atoms): 80 s on 4 vCPUs (AMD EPYC).", "r²SCAN+rVV10 single point, 2 runs (62 atoms, 18 k-points, spin-polarised): 14 to 19 s each on 16 vCPUs.", "r²SCAN+rVV10 relaxation, 5 runs (62 atoms): from 21 s (12 k-points, 7 steps) to 78 s (18 k-points, 14 steps) on 16 vCPUs, summing to 3.0 min.", "r²SCAN+rVV10 single point with band energies, 2 runs (62 atoms, 18 k-points): 28 s (bands at 19 k-points) and 38 s (bands at 56 k-points) on 16 vCPUs (Intel Xeon).", "Together these used 79 vCPU-minutes."]}}